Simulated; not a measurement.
{"formula": "Y5Ni2Ga", "space_group": "I4/mcm", "property": "a calculation that gave no result", "of": {"calculation": "magnetocrystalline anisotropy", "settings": {"functional": "r2SCAN", "self-consistent": false}}, "method": {"name": "magnetocrystalline anisotropy, for the crystal as relaxed in r²SCAN", "program": "dft"}, "caution": "The crystal's structure or ground state is in some doubt; see the notes after the results.", "structure": {"cell": {"a": 7.609, "c": 13.082}, "sites": [["Y", "4c", 0, 0, 0], ["Y", "16l", 0.1625, 0.6625, 0.1392], ["Ni", "8h", 0.3764, 0.8764, 0], ["Ga", "4a", 0, 0, 0.25]], "relaxed_in": "r²SCAN", "starting_structure": "a calculated one from the Alexandria database"}, "ground_state": {"method": "r²SCAN", "program": "dft", "energy_above_hull_meV_per_atom": 25, "magnetic_order": "ferromagnetic", "kind_of_order_is_decided_in_this_method": false}, "notes_on_the_results": {"notes": ["The anisotropy is not settled, since the spins' response to spin–orbit coupling could not be solved.", "The remaining notes are on the crystal's structure and ground state.", "The magnetic order is undecided, since the lowest states are too close to rank with confidence. DFT often gives a metal weak moments that the real one lacks, so this one's may not be real."]}, "run_times": {"this_calculation": ["r²SCAN single point with force-theorem magnetic anisotropy, stopped by an error, 2 runs (16 atoms, 5×5×5 k-mesh, spin-polarised): 64 s to 2.6 min each on 16 vCPUs (AMD EPYC)."]}}